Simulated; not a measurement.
{"formula": "Ti3VO8", "space_group": "C222", "property": "electric field gradients and quadrupole couplings", "method": {"name": "r²SCAN+U (U = 1.4 eV on Ti and 1 eV on V)", "program": "dft", "known_error": "In our tests on 74 crystals, none a known magnet or with a U, 83 quadrupole couplings lay typically 10% from the measured ones, but small ones can be far off, and in four salts with nearly degenerate d orbitals Fe's Mössbauer splittings were mostly 1.6 to 3 times too large."}, "notes": ["The gradients are for atoms at rest. Vzz is the tensor's principal value of largest size. A coupling is the size of eQVzz/h, for the isotope's tabulated quadrupole moment Q (Stone, IAEA, INDC(NDS)-0833, 2021). A site's number counts its element's sites in the structure's order.", "The gradients are those of the magnetic state, whose order, uneven filling of the orbitals or slight distortion can give a site a gradient or an asymmetry that the structure's symmetry forbids. Where it makes a site's atoms differ, the largest is given. An NQR line leaves out the hyperfine field of that order, which would split it.", "The remaining notes are on the crystal's structure and ground state.", "r²SCAN+U can choose the wrong magnetic order, or give one to a crystal that really has none.", "A U can give moments to a compound with one d electron that really has none, as it does the metal SrVO₃, and VO₂, whose ions really pair."], "caution": "Some of these results are doubtful; see the notes after them.", "structure": {"cell": {"a": 5.329, "b": 9.01, "c": 5.727}, "sites": [["Ti", "2a", 0, 0, 0], ["Ti", "4k", 0.25, 0.25, 0.7541], ["V", "2d", 0, 0, 0.5], ["O", "4g", 0, 0.2217, 0], ["O", "4h", 0, 0.2113, 0.5], ["O", "8l", 0.2388, 0.0347, 0.7508]], "relaxed_in": "r²SCAN+U (U = 1.4 eV on Ti and 1 eV on V)", "starting_structure": "a calculated one from the Alexandria database"}, "values": {"sites": {"Ti1": {"Vzz_1e21_V_per_m2": -2.6, "asymmetry": 0.11, "isotope": "49Ti", "quadrupole_coupling_size_MHz": 15.5, "highest_NQR_line_MHz": 3.32}, "Ti2": {"Vzz_1e21_V_per_m2": -4.13, "asymmetry": 0.97, "isotope": "49Ti", "quadrupole_coupling_size_MHz": 24.7, "highest_NQR_line_MHz": 4.74}, "V": {"Vzz_1e21_V_per_m2": 6.48, "asymmetry": 0.08, "Vzz_axis": "along b (towards a neighbouring O)", "isotope": "51V", "quadrupole_coupling_size_MHz": 8.14, "highest_NQR_line_MHz": 1.74}, "O1": {"Vzz_1e21_V_per_m2": -2.64, "asymmetry": 0.48, "isotope": "17O", "quadrupole_coupling_size_MHz": 1.63, "highest_NQR_line_MHz": 0.47}, "O2": {"Vzz_1e21_V_per_m2": -1.57, "asymmetry": 0.37, "isotope": "17O", "quadrupole_coupling_size_MHz": 0.97, "highest_NQR_line_MHz": 0.284}, "O3": {"Vzz_1e21_V_per_m2": 1.98, "asymmetry": 0.11, "isotope": "17O", "quadrupole_coupling_size_MHz": 1.23, "highest_NQR_line_MHz": 0.367}}}, "ground_state": {"method": "r²SCAN+U", "program": "dft", "energy_above_hull_meV_per_atom": 107, "magnetic_order": "ferromagnetic", "kind_of_order_is_decided_in_this_method": false}, "notes_on_the_results": {"notes": ["By Löwdin's projections, V's d orbitals hold 3.18 electrons, and dxy + dx²−y² − (dxz + dyz)/2 − dz² is +0.57, with z along the axis of Vzz. These counts move charge from anions to cations, so they compare only between sites with like neighbours, and to about 0.03 electron. A positive imbalance makes Vzz more positive, but uneven p orbitals, which aren't counted, often outweigh it.", "Where the asymmetry is near 1, Vzz's sign and axis say little.", "The remaining notes are on the crystal's structure and ground state.", "The magnetic order is undecided, since the lowest states are too close to rank with confidence.", "The gap depends on the order: in r²SCAN+U and on the same k-points, another state, with opposed spins and no net moment, has a gap that is 0.09 eV wider.", "The electrons with a U may settle in several states, and this is the lowest that a search found in this cell."]}, "run_times": {"this_property": ["r²SCAN+U single point with electric field gradients (12 atoms, 288 k-points, spin-polarised): 46 s on 4 vCPUs (AMD EPYC).", "r²SCAN+U single point (12 atoms, 288 k-points, spin-polarised): 53 s on 4 vCPUs (AMD EPYC).", "Together these used 6.6 vCPU-minutes."]}}